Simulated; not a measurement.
{"formula": "Ca2MnPt4Ge3", "space_group": "P-4m2", "property": "altermagnetism and spin splitting", "method": {"name": "r²SCAN", "program": "dft", "known_error": "Its classing of a given order agreed with a second analysis for all 137 antiferromagnets in our tests, so it is as sure as the calculated order and structure."}, "notes": ["In the calculated order, spins are opposed in all of the Mn–Mn pairs at 4.23 Å and in none at 5.98 Å. The real crystal's pattern can be another.", "The values leave out spin–orbit coupling.", "The remaining notes are on the crystal's structure and ground state.", "r²SCAN can give a metal moments that are too large, or that the real one lacks, and can choose the wrong order."], "structure": {"cell": {"a": 4.227, "c": 10.468}, "sites": [["Ca", "2g", 0, 0.5, 0.2526], ["Mn", "1a", 0, 0, 0], ["Pt", "1c", 0.5, 0.5, 0.5], ["Pt", "1d", 0, 0, 0.5], ["Pt", "2g", 0, 0.5, 0.8636], ["Ge", "1b", 0.5, 0.5, 0], ["Ge", "2g", 0, 0.5, 0.632]], "relaxed_in": "r²SCAN", "starting_structure": "a calculated one from the Alexandria database"}, "values": {"is_altermagnet": false, "largest_spin_moment_within_a_sphere_μB": 3.93}, "ground_state": {"method": "r²SCAN", "program": "dft", "energy_above_hull_meV_per_atom": 26, "magnetic_order": "antiferromagnetic"}, "notes_on_the_results": {"notes": ["It isn't an altermagnet, since a translation takes one spin's atoms to the other's, which makes the two spins' bands the same at every k-point. None of the orders that were searched is one."]}}